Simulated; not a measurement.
{"material": "amorphous Ga₆₅Al₂₉Sn₆ oxide", "nominal_atomic_percent": {"Al": 11.46, "Ga": 25.69, "O": 60.47, "Sn": 2.37}, "how_its_cells_were_made": "The learned potential PET-MAD-S 1.6 cooled 6 melts of about 100 atoms (starting temperature 3100 to 3800 K) at 67 to 210 K/ps, with its pressure corrected to DFT's, to 45% of their starting temperature, and then to 300 K in a few ps. VASP, in r²SCAN+rVV10 without spin, then relaxed each glass's atoms and volume at 0 K. Springs kept the hot anions from pairing. So fast a quench leaves more disorder than a real glass has, and the composition may really crystallise or unmix.", "cell": "Number 4 of 6. One cell's values scatter about the glass's.", "atoms_in_the_cell": {"Al": 11, "Ga": 25, "O": 58, "Sn": 2}, "structure": {"method": "A learned potential's quench, last relaxed in r²SCAN+rVV10 by our DFT code.", "cubic_cell_side_angstrom": 10.358, "positions_angstrom": {"Al": [[7.2, 7.56, 6.44], [4.95, 1.48, 3.16], [6.9, 1.61, 0.73], [9.15, 0.77, 9.15], [8.74, 4.66, 5.82], [7.39, 9.05, 9.21], [7.49, 0.6, 3.68], [4.68, 4.89, 8.71], [2.07, 5.18, 0.78], [2.83, 5.31, 5.89], [2.34, 2.65, 4.86]], "Ga": [[9.61, 7.39, 3.99], [2.31, 6.98, 3.25], [8.01, 4.55, 1.4], [1.76, 9.62, 4.24], [0.5, 3.76, 7.33], [7.57, 1.84, 6.7], [1.63, 6.8, 8.22], [2.97, 9.82, 1.22], [1.02, 2.22, 0.28], [6.55, 6.16, 3.73], [10.13, 10.27, 1.98], [1.87, 1.29, 7.92], [7.95, 8.12, 1.71], [5.11, 0.7, 8.64], [3.85, 2.53, 0.41], [4.24, 7.98, 5.47], [7.98, 3.96, 8.92], [9.92, 1.57, 4.73], [9.02, 6.79, 9.09], [4.38, 8.14, 8.48], [4.55, 0.64, 5.83], [4.74, 4.51, 2.6], [5.44, 8.99, 2.77], [4.33, 7.23, 0.77], [5.91, 4.55, 6.18]], "O": [[4.71, 6.52, 9.38], [3.62, 5.67, 1.65], [10.12, 0.91, 0.38], [4.22, 4.89, 6.92], [9.07, 3.83, 2.65], [1.93, 2.52, 6.55], [2.29, 4.35, 4.5], [7.24, 5.94, 5.69], [7.62, 3.13, 0.26], [0.96, 2.74, 8.86], [1.05, 7.92, 4.33], [0.38, 0.23, 8.17], [8.51, 2.22, 8.25], [5.66, 9.37, 9.02], [1.47, 6.15, 9.87], [9.72, 8.54, 2.36], [1.4, 3.63, 1.33], [3.42, 9.6, 5.1], [5.81, 0.4, 4.42], [7.56, 7.47, 8.14], [5.28, 4.83, 4.34], [9.18, 0.96, 3.12], [8.14, 6.73, 2.98], [7.32, 3.45, 5.79], [5.95, 7.86, 1.33], [1.59, 10.25, 2.48], [8.36, 9.94, 7.95], [7.68, 0.31, 10.19], [10.35, 7.66, 8.0], [3.37, 8.63, 10.2], [4.18, 2.84, 2.19], [1.17, 5.91, 2.32], [8.64, 5.33, 10.13], [2.96, 7.74, 7.38], [6.38, 5.14, 2.04], [2.6, 1.18, 0.16], [5.84, 1.31, 7.06], [7.25, 9.51, 2.72], [3.39, 8.18, 2.39], [9.86, 5.58, 4.69], [3.58, 4.05, 9.82], [6.29, 4.34, 8.2], [9.19, 4.84, 7.61], [8.29, 0.83, 5.38], [1.54, 5.3, 7.07], [3.23, 6.63, 4.84], [3.54, 0.52, 7.66], [5.51, 8.1, 6.75], [9.86, 3.18, 5.77], [0.56, 0.05, 5.43], [5.36, 1.71, 10.13], [5.62, 7.74, 4.15], [4.47, 0.11, 2.13], [8.5, 8.17, 10.31], [3.89, 1.93, 4.62], [1.02, 2.31, 3.77], [6.62, 1.75, 2.48], [8.7, 8.21, 5.57]], "Sn": [[0.47, 4.29, 3.32], [9.89, 9.28, 6.83]]}}, "density": {"method": "The volume that VASP's r²SCAN+rVV10 gave after the learned potential's quench.", "known_error": "It was 4% from the measured density (root mean square) in 45 oxide glasses and dense films.", "g_per_cm3": 4.79}, "thermal_conductivity": {"method": "Calculated by the harmonic theory of Allen and Feldman, in r²SCAN+rVV10 without spin, by our plane-wave PAW DFT code. That relaxed the cell's atoms again at its volume, to 0.003 eV/Å, and found its force constants by perturbation theory, at 500 eV and Γ. They were interpolated to 4×4×4 wavevectors, with the long-ranged forces of the Born charges. A mode's diffusivity sums its couplings to the others by the heat flux, and we gave that sum's delta function a Gaussian's standard deviation of 1.3 meV, which is four spacings of the lower half of the modes. The modes have Bose–Einstein statistics, and the structure is frozen at every temperature. Anharmonicity, the long free paths of sound waves, any electrons' heat and a film's interfaces are left out.", "known_error": "It usually reads low, and it failed its check on films. For about 55 bulk oxide glasses at room temperature, it gave a median 0.8 of the measured value, and 0.65 to 1.1 for eight in ten. About a quarter of those were measured as diffusivities, which we multiplied by our own heat capacities. For 19 oxide and nitride films the median was 0.8 too, but that range was 0.5 to 1.6, and it predicted the changes between one laboratory's films no better than assuming none. In–Zn and In–Ga–Zn oxides read 0.45 to 0.75, and no oxide of Hf or Zr could be checked. Other temperatures are nearly unchecked, and the cold values can be much lower still, as Si₃N₄'s was at 100 K.", "at_300_k_w_per_m_k": 0.936, "along_x_y_and_z_at_300_k_w_per_m_k": [0.949, 0.895, 0.966], "by_temperature_w_per_m_k": {"100 K": 0.475, "150 K": 0.656, "200 K": 0.782, "250 K": 0.872, "300 K": 0.936, "400 K": 1.02, "500 K": 1.06, "600 K": 1.09}}, "dielectric_response": {"method": "Perturbation theory in r²SCAN+rVV10 by our DFT code, on a shifted 2×2×2 mesh, with the ions' part from the harmonic modes at Γ. One soft mode can dominate that part in a cell.", "known_error": "These weren't themselves checked against measurements. In 356 oxide cells both constants were a median 2% above those of a method in VASP, whose static constant erred by about 25% against measured oxides. That one was 1.6 to 1.8 times too high for five of nine films with much La or Zr, and only 0.4 to 0.6 of the four highest measured constants, those of Nb₂O₅, SrTa₂O₆, LaLuO₃ and a bismuth borate.", "electronic_dielectric_constant": 3.38, "static_dielectric_constant": 11.0, "mean_born_charges_e": {"Al": 2.84, "Ga": 2.94, "O": -1.94, "Sn": 3.96}}, "notes_on_the_results": {"remarks": ["1 of the 6 melts showed Bragg peaks at first, and ended amorphous only when cooled again, faster."]}, "run_times": ["r²SCAN+rVV10 relaxation, perturbation theory with a field and Allen–Feldman sums in our DFT code (96 atoms): 395 s on 16 vCPUs (AMD EPYC)."]}